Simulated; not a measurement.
{"formula": "EuTe", "space_group": "Fm-3m", "property": "relaxed structure and ground state", "method": {"name": "PBE+D3", "program": "dft", "in_general": "The crystal is relaxed with density functional theory in a plane-wave PAW code, using PBE+D3, with spin. That is PBE, a GGA functional, with the D3(BJ) correction for dispersion forces. DFT starts from a learned potential's guess (PET-MAD or PET-OMat) where that lies near the starting structure, and from the starting structure too where the guess goes far. A few collinear magnetic orders are tried wherever a moment survives, and the relaxation keeps the starting symmetry unless such an order lowers it. All this is at 0 K, for perfectly ordered crystals, without zero-point energy, spin–orbit coupling or a Hubbard U.", "caveats": ["The ground state's runs didn't search the filling of the open d or f shell, so a state of lower energy, perhaps with a gap, may have been missed."]}, "values": {"volume_Å3_per_atom": 33.09, "density_g_per_cm3": 7.01, "formation_energy_eV_per_atom": -1.716, "band_gap_eV": 0.0, "magnetic_order": "ferromagnetic", "net_spin_moment_μB_per_formula_unit": 6.99, "largest_atomic_spin_moment_μB": 6.82}, "structure": {"cell": {"a": 6.421}, "sites": [["Eu", "4a", 0, 0, 0], ["Te", "4b", 0.5, 0.5, 0.5]], "relaxed_in": "PBE+D3", "starting_structure": "a measured one from the Crystallography Open Database", "before_relaxation": {"space_group": "Fm-3m", "cell": {"a": 6.572}, "sites": [["Eu", "4a", 0, 0, 0], ["Te", "4b", 0.5, 0.5, 0.5]]}}, "measured": ["Measured at an unlisted temperature: a = 6.572 Å (Klemm and Senff, Zeitschrift für anorganische und allgemeine Chemie, 1939; COD 1010578). Cells that old were often given in kX units, and so may be 0.2% too short. The relaxed volume is 6.7% smaller."], "notes_on_the_results": {"notes": ["Relaxed EuTe: space group Fm-3m, 2 atoms in the primitive cell, 33.09 Å³ per atom, 7.01 g/cm³", "Neighbours: Eu has 6 Te at 3.21 Å [EuTe₆ octahedron]. Te has 6 Eu at 3.21 Å.", "Formation energy: −1.716 eV per atom, from bcc Eu (space group Im-3m, antiferromagnetic in PBE+D3) and trigonal Te (space group P3_121).", "Magnetism: ferromagnetic, with a net moment of 6.99 μB per formula unit (μ₀M = 1.231 T). The pairs that Te bridges at over 140° are Eu–Te–Eu at 6.42 Å (180°). The moments within atomic spheres, whose radii are about 0.4 of each atom's shortest bond and so grow with it, are Eu 6.82, Te −0.06 μB.", "This is the lowest state found from five collinear starts. On the structure relaxed from parallel spins, rougher runs with fewer k-points give the states these energies in meV per Eu, by the share of Eu–Eu pairs that are opposed: parallel, 0; 1/4 at 4.54 Å and half at 6.42 Å, +10.3; 2/3 at 4.54 Å and none at 6.42 Å, +18.5; half at 4.54 Å and all at 6.42 Å, +19.0. With each relaxed and with the full k-points, the best other state of short period lies 18.7 meV per Eu higher. An order that turns over less often, as with two layers up and two down, or unevenly, as with one spin in four, lies closer to parallel spins, at +10.4 meV per Eu with the full k-points, but isn't counted as the best other state. The list leaves out further states, from +23 up.", "Band gap (PBE+D3): none, as the valence and conduction bands overlap, by at least 0.28 eV. The density of states at the Fermi level, averaged over about 0.1 eV, is 0.38 per eV per atom. Its spin polarisation is 82%, in favour of the majority spin. It isn't a half-metal: the minority spin has a gap of 1.45 eV, but the Fermi level lies 0.13 eV above it. But PBE puts europium's filled 4f states too high, which often closes a gap, and makes what is said of the two spins unreliable. The electrons here nearly fill whole bands, so the real crystal may well be a semiconductor."], "on_the_method": {"caveats": ["The density of states at the Fermi level, averaged over about 0.1 eV, is 0.38 per eV per atom. Its spin polarisation is 82%, in favour of the majority spin. It isn't a half-metal: the minority spin has a gap of 1.45 eV, but the Fermi level lies 0.13 eV above it. But PBE puts europium's filled 4f states too high, which often closes a gap, and makes what is said of the two spins unreliable."]}}, "run_times": {"this_calculation": ["PBE+D3 single point, 7 runs (spin-polarised): from 5 s (2 atoms, 5×5×5 k-mesh) to 28 s (8 atoms, 256 k-points, light settings) on 4 vCPUs, summing to 88 s.", "PBE+D3 single point (8 atoms, 1,024 k-points, spin-polarised): 37 s on 16 vCPUs (Intel Xeon).", "PBE+D3 relaxation, 3 runs (2 atoms, spin-polarised): from 17 s (16×16×16 k-mesh, 3 steps) to 66 s (15×15×15 k-mesh, 3 steps) on 4 vCPUs, summing to 1.9 min.", "PBE+D3 relaxation (4 atoms, 2,048 k-points, spin-polarised, 4 steps): 83 s on 16 vCPUs (Intel Xeon).", "PBE+D3 single point with band energies, 3 runs (2 atoms, 16×16×16 k-mesh, spin-polarised): from 10 s (bands at 132 k-points) to 35 s (bands at 12 k-points) on 4 vCPUs, summing to 57 s.", "s-dftd3, D3 dispersion energies at several volumes (2 atoms): 2 s on 4 vCPUs (AMD EPYC).", "Together these used 49 vCPU-minutes."]}}